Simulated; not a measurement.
{"formula": "Rh4PtZn2Sn", "space_group": "P4/mmm", "property": "plasma frequency and Fermi velocity", "method": {"name": "r²SCAN", "program": "The DFT code and BoltzTraP2 26.3.1", "known_error": "In our tests on 28 metals, its plasma frequencies missed the measured ones by 13% in the median and were mostly too high, most of all in the magnets Fe and FeSn, at 1.7 and 2.6 times the measured."}, "notes": ["BoltzTraP2 interpolated the bands from 432 irreducible k-points. The sums over the Fermi surface are at 300 K, without spin–orbit coupling. The plasma frequency is Drude's, unscreened. All electrons are taken to have one mean free path λ, which isn't calculated. Correlations that make electrons heavier are left out."], "structure": {"cell": {"a": 4.467, "c": 5.836}, "sites": [["Rh", "4i", 0, 0.5, 0.2458], ["Pt", "1a", 0, 0, 0], ["Zn", "1b", 0, 0, 0.5], ["Zn", "1c", 0.5, 0.5, 0], ["Sn", "1d", 0.5, 0.5, 0.5]], "relaxed_in": "r²SCAN", "starting_structure": "a calculated one from the Open Quantum Materials Database"}, "values": {"plasma_frequency_eV": 2.5, "rms_fermi_velocity_1e5_m_per_s": 2.96, "resistivity_times_mean_free_path_1e-16_ohm_m2": 26.4, "lowest_plasma_frequency_eV": 2.49, "highest_plasma_frequency_eV": 2.54, "resistivity_times_mean_free_path_along_best_axis_1e-16_ohm_m2": 23.2, "resistivity_times_mean_free_path_along_worst_axis_1e-16_ohm_m2": 28.4}, "ground_state": {"method": "r²SCAN", "program": "dft", "energy_above_hull_meV_per_atom": 103, "magnetic_order": "none"}, "notes_on_the_results": {"notes": ["The plasma frequency is 2.49 eV in the ab plane and 2.54 along c, with a root mean square of 2.50. On their own k-mesh, these sums have 0.40 states per eV and atom at the Fermi level.", "The resistivity times λ is 28.4 × 10⁻¹⁶ Ω m² in the ab plane and 23.2 along c, with a harmonic mean of 26.4."]}, "run_times": {"this_property": ["r²SCAN single point with band energies, 2 runs (8 atoms, 392 k-points): 29 s (bands at 175 k-points) and 34 s (bands at 75 k-points) on 4 vCPUs (Intel Xeon).", "r²SCAN single point with band energies, 3 runs (8 atoms, 392 k-points): from 8 s (bands at 432 k-points) to 16 s (bands at 320 k-points) on 16 vCPUs, summing to 33 s.", "BoltzTraP2, band interpolation and Boltzmann transport, 3 runs (8 atoms, 8 bands): from 4 s (75 irreducible k-points) to 7 s (432 irreducible k-points) on 4 vCPUs (AMD EPYC), summing to 15 s.", "Together these used 14 vCPU-minutes."]}}